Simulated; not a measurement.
{"formula": "Sc2FeRu4RhB2", "space_group": "P4/mbm", "property": "altermagnetism and spin splitting", "method": {"name": "r²SCAN", "program": "dft", "known_error": "Its classing of a given order agreed with a second analysis for all 137 antiferromagnets in our tests, and r²SCAN overstated the largest splitting by 40% in the one metal that we set against photoemission (Yang et al., arXiv:2405.12575)."}, "notes": ["These values belong to the calculated collinear order, which may well not be the real one, and another order would have others.", "The remaining notes are on the crystal's structure and ground state.", "r²SCAN puts the magnetic metals Cr, Fe and Co too low in energy beside many of their compounds, so one that has been made can seem unstable, most of all where that element is among its competing phases.", "r²SCAN can give a metal moments that are too large, or that the real one lacks, and can choose the wrong order."], "structure": {"cell": {"a": 9.27, "c": 3.012}, "sites": [["Sc", "4g", 0.1762, 0.6762, 0], ["Fe", "2a", 0, 0, 0], ["Ru", "8j", 0.0702, 0.2142, 0.5], ["Rh", "2c", 0, 0.5, 0.5], ["B", "4g", 0.3724, 0.8724, 0]], "relaxed_in": "r²SCAN", "starting_structure": "a calculated one from the Materials Project"}, "values": {"is_altermagnet": true, "largest_spin_moment_within_a_sphere_μB": 3.05, "wave_type": "g", "mean_splitting_in_the_top_1_eV_of_filled_states_eV": 0.016, "mean_splitting_in_the_bottom_1_eV_of_empty_states_eV": 0.023, "largest_splitting_in_those_filled_states_eV": 0.149, "largest_spin_polarisation_of_a_current_percent": 0, "is_clearly_below_other_sorts_of_order": false, "best_other_order_less_best_altermagnet_meV_per_magnetic_atom": -0.1}, "ground_state": {"method": "r²SCAN", "program": "dft", "energy_above_hull_meV_per_atom": 23, "magnetic_order": "antiferromagnetic"}, "notes_on_the_results": {"notes": ["In the calculated order, spins are parallel out to 6.02 Å, and opposed in all of the Fe–Fe pairs at 6.56 Å and in all at 7.21 Å. The real crystal's pattern can be another.", "It is an altermagnet, of g-wave type. No translation or inversion takes one spin's atoms to the other's, but a twofold rotation does. So the two spins' bands are split, with a sign that changes across four surfaces through Γ. Of the orders that were searched, the best that isn't an altermagnet lies within 4 meV per Fe of it, which is too close to rank. That compares the best order of each sort on the structure and k-points of the search's rougher runs, and so leaves out what each gains by relaxing. The two oppose about the same shares of the near pairs of spins, so a list of orders by those shares may show them as one. An order that alternates from cell to cell is no altermagnet. For each of the 5 distinct ways to double the cell, the one that is most like this order was also run, with no atom moved from this order's own relaxed structure. The lowest of those, which alternates across the (110) planes, lies within 4 meV per Fe of it, which is too close to rank. The energy that is given for the best other order counts the lowest of the doubled cells too.", "The splittings leave out spin–orbit coupling, and are between each band and the same band of the other spin at its k-point. A mean splitting is over a mesh of 251 k-points that is skewed to keep off the planes where symmetry allows no splitting. The largest splitting found in the top 1 eV of the filled states is 0.15 eV, between −0.92 and −0.77 eV from the Fermi level, at a point near k = (0.3, 0.1, 0.5). Bands are paired in order of energy, which understates a splitting where they cross. By its symmetry, a current is unpolarised in every direction. Here k is in the reciprocal axes of the conventional cell."]}, "run_times": {"this_property": ["r²SCAN single point with band energies (20 atoms, 352 k-points, bands at 125 k-points, spin-polarised): 77 s on 16 vCPUs (Intel Xeon).", "r²SCAN single point, 6 runs (spin-polarised): from 30 s (20 atoms, 192 k-points) to 88 s (40 atoms, 96 k-points) on 16 vCPUs (Intel Xeon), summing to 6.4 min.", "Together these used 2.0 vCPU-hours."]}}